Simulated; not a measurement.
{"formula": "TiCl4", "space_group": "P2_1/c", "property": "relaxed structure and ground state", "method": {"name": "vdW-DF3-opt2", "program": "VASP 6.6.1", "in_general": "The crystal is relaxed with density functional theory in VASP, a plane-wave PAW code, using vdW-DF3-opt2, a nonlocal van der Waals functional, with spin. DFT starts from a learned potential's guess (PET-MAD or PET-OMat) where that lies near the starting structure, and from the starting structure too where the guess goes far. A few collinear magnetic orders are tried wherever a moment survives, and the relaxation keeps the starting symmetry unless such an order lowers it. All this is at 0 K, for perfectly ordered crystals, without zero-point energy, spin–orbit coupling or a Hubbard U. VASP gives the energies, forces and stresses, and our own optimiser moves the atoms and the cell, with the stress corrected for the finite cutoff."}, "values": {"volume_Å3_per_atom": 28.43, "density_g_per_cm3": 2.22, "formation_energy_eV_per_atom": -1.763, "band_gap_eV": 3.19, "least_direct_gap_eV": 3.23, "magnetic_order": "none"}, "structure": {"cell": {"a": 9.533, "b": 6.389, "c": 9.547, "beta": 102.1}, "sites": [["Ti", "4e", 0.2501, 0.0784, 0.3695], ["Cl", "4e", 0.0666, 0.0769, 0.19], ["Cl", "4e", 0.1914, 0.5817, 0.0501], ["Cl", "4e", 0.3119, 0.0998, 0.9273], ["Cl", "4e", 0.4273, 0.5847, 0.8053]], "relaxed_in": "vdW-DF3-opt2", "starting_structure": "a measured one from the Crystallography Open Database", "before_relaxation": {"space_group": "P2_1/c", "cell": {"a": 9.67, "b": 6.474, "c": 9.682, "beta": 102.17}, "sites": [["Ti", "4e", 0.2491, 0.0767, 0.3667], ["Cl", "4e", 0.0686, 0.0749, 0.1911], ["Cl", "4e", 0.1932, 0.5797, 0.0447], ["Cl", "4e", 0.3102, 0.1077, 0.9235], ["Cl", "4e", 0.4228, 0.5833, 0.8043]]}}, "measured": ["Measured at 150 K: a = 9.670 Å, b = 6.474 Å, c = 9.682 Å and β = 102.17° (Dawson et al., Acta Crystallographica E, 2002; COD 2201249). The relaxed volume is 4.0% smaller. In the measured cell, the relaxed fractional coordinates put every atom within 0.07 Å of its measured place."], "notes_on_the_results": {"notes": ["Relaxed TiCl₄: space group P2_1/c, 20 atoms in the primitive cell, 28.43 Å³ per atom, 2.22 g/cm³", "Neighbours: Ti has 4 Cl at 2.18 Å [TiCl₄ tetrahedron]. Cl1 has 1 Ti at 2.18 Å. Cl2 has 1 Ti at 2.18 Å. Cl3 has 1 Ti at 2.18 Å. Cl4 has 1 Ti at 2.18 Å.", "The strongest bonds, judged by their lengths, form separate TiCl₄ groups, and the shortest contact between those is Cl–Cl at 3.64 Å.", "Formation energy: −1.763 eV per atom, from ω-Ti (space group P6/mmm; vdW-DF3-opt2 puts this form 12 meV per atom lower than hcp Ti) and Cl₂ molecules.", "Magnetism: no moments survive from a start with parallel spins.", "Band gap (vdW-DF3-opt2): 3.19 eV, indirect, from a point near k = (0.38, 0, 0.2) to the zone-boundary point k = (0, 0.5, 0.5). The least direct gap is 3.23 eV, at a point near k = (0, 0.43, 0). Here k is in the reciprocal axes of the conventional cell."]}, "run_times": {"this_calculation": ["VASP, vdW-DF3-opt2 single point (20 atoms, 12 k-points, spin-polarised, light settings): 77 s on 32 vCPUs (Intel Xeon).", "The learned potential PET-OMat, finite-difference Hessian to precondition DFT's relaxation, 2 runs (20 atoms): 10 to 12 s each on 4 vCPUs (AMD EPYC).", "VASP, vdW-DF3-opt2 relaxation, 2 runs (20 atoms): 5.9 min (40 k-points, 3 steps) and 8.2 min (12 k-points, 7 steps) on 32 vCPUs.", "VASP, vdW-DF3-opt2 single point with band energies (20 atoms, 18 k-points, bands at 135 k-points): 6.7 min on 32 vCPUs (Intel Xeon).", "Together these used 12 vCPU-hours."]}}